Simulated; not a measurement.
{"formula": "Y3HfAl8", "space_group": "R3m", "property": "relaxed structure and formation energy", "method": {"name": "r²SCAN", "program": "dft", "known_error": "On alloys and other crystals with few anions or none in our tests, it missed measured formation enthalpies by 0.05 eV per atom and volumes by 1.5% on average. Its competing phases and elements may have used any of our builds. Put on one zero, their energies agreed within 0.13 meV per atom in nine of ten, but about one magnetic run in fifty ended in another state."}, "notes": ["A learned potential took the relaxation's first steps, and DFT finished it. No distortion of lower symmetry was looked for, except any that an order of spins or orbitals brings, so the crystal may be unstable against one.", "The values with spin–orbit coupling rest on a further run, with no atom moved. All the others leave it out.", "The hull is built from a list of measured and predicted phases of these elements, in the same method. Most of those were relaxed by a learned potential and then loosely by DFT, which in a few left the potential's cell as it was.", "In our tests the cohesive energies of 22 transition metals missed by 0.4 eV per atom on average, and a compound carries its elements' errors in proportion.", "The states at the Fermi level are averaged over about 0.1 eV.", "A label such as Y1 counts that element's sites, in the structure's order.", "The formation energy is relative to hcp Y (ferromagnetic in r²SCAN, unlike the real metal; the moments lower that metal by about 40 meV per Y atom), hcp Hf and fcc Al.", "Our list of phases has no other structure of this formula, so none was compared."], "values": {"formation_energy_eV_per_atom": -0.538, "energy_above_hull_meV_per_atom": 26, "cohesive_energy_eV_per_atom": 4.49, "band_gap_eV": 0.0, "states_at_fermi_level_per_eV_per_atom": 0.37, "unenhanced_sommerfeld_coefficient_mJ_per_K2_per_mol_of_atoms": 0.88, "density_g_per_cm3": 4.73, "volume_Å3_per_atom": 19.36, "magnetic_order": "none", "formation_energy_with_spin_orbit_eV_per_atom": -0.538, "band_gap_with_spin_orbit_eV": 0.0, "states_at_fermi_level_with_spin_orbit_per_eV_per_atom": 0.37, "dimensions_of_bonding": 3, "is_polar": true, "nearest_neighbours_Å": {"Al–Al": 2.69, "Y–Al": 3.15, "Hf–Al": 3.16}, "neighbours": {"Y1": "12 Al (3 at 3.15, 6 at 3.19 and 3 at 3.21 Å), 3 Hf at 3.35 Å and 1 Y at 3.38 Å", "Y2": "12 Al (3 at 3.21, 6 at 3.24 and 3 at 3.26 Å) and 4 Y (3 at 3.36 and 1 at 3.38 Å)", "Y3": "12 Al (3 at 3.21, 6 at 3.22 and 3 at 3.29 Å), 1 Hf at 3.34 Å and 3 Y at 3.36 Å", "Hf": "12 Al (3 at 3.16, 6 at 3.19 and 3 at 3.21 Å) and 4 Y (1 at 3.34 and 3 at 3.35 Å)", "Al1": "6 Al (3 at 2.69 and 3 at 2.71 Å), 3 Hf at 3.21 Å and 3 Y at 3.21 Å [icosahedron]", "Al2": "6 Al at 2.78 Å and 6 Y at 3.21 Å [icosahedron]", "Al3": "6 Al at 2.69 to 2.78 Å, 4 Y (1 at 3.15, 2 at 3.22 and 1 at 3.26 Å) and 2 Hf at 3.19 Å [icosahedron]", "Al4": "6 Al at 2.71 to 2.78 Å, 1 Hf at 3.16 Å and 5 Y (2 at 3.19, 2 at 3.24 and 1 at 3.29 Å) [icosahedron]"}, "lowest_mixture_of_other_formulas": [{"formula": "YAl2", "space_group": "Fd-3m", "share_of_atoms": 0.75, "formation_energy_eV_per_atom": -0.581, "structure_is_from": "the Materials Project"}, {"formula": "HfAl2", "space_group": "P6_3/mmc", "share_of_atoms": 0.25, "formation_energy_eV_per_atom": -0.512, "structure_is_from": "the Materials Project"}], "energy_above_that_mixture_meV_per_atom": 26}, "structure": {"cell": {"a": 5.473, "c": 26.859}, "sites": [["Y", "3a", 0, 0, 0], ["Y", "3a", 0, 0, 0.1257], ["Y", "3a", 0, 0, 0.5016], ["Hf", "3a", 0, 0, 0.6258], ["Al", "3a", 0, 0, 0.3129], ["Al", "3a", 0, 0, 0.8134], ["Al", "9b", 0.1664, 0.8336, 0.8984], ["Al", "9b", 0.1677, 0.8323, 0.3946]], "relaxed_in": "r²SCAN", "before_relaxation": {"source": "a calculated one from the Alexandria database", "space_group": "R3m", "cell": {"a": 5.488, "c": 26.975}, "sites": [["Y", "3a", 0, 0, 0], ["Y", "3a", 0, 0, 0.1256], ["Y", "3a", 0, 0, 0.5018], ["Hf", "3a", 0, 0, 0.6257], ["Al", "3a", 0, 0, 0.3129], ["Al", "3a", 0, 0, 0.8134], ["Al", "9b", 0.1664, 0.8336, 0.8983], ["Al", "9b", 0.1675, 0.8325, 0.3947]]}}, "notes_on_the_results": {"notes": ["No lower state came from starting with parallel or opposed spins."]}, "run_times": {"relaxation_and_ground_state": ["The learned potential PET-MAD, first guess at the structure, which DFT may not use (12 atoms): 15 s on 4 vCPUs (AMD EPYC).", "r²SCAN single point, 7 runs (12 atoms): from 12 s (200 k-points, light settings) to 29 s (500 k-points) on 4 vCPUs (AMD EPYC), summing to 2.4 min.", "r²SCAN single point, 3 runs (24 atoms, spin-polarised, light settings): from 16 s (98 k-points) to 54 s (100 k-points) on 16 vCPUs, summing to 99 s.", "r²SCAN relaxation, 2 runs (12 atoms, 4 steps): 9 s (196 k-points) and 14 s (500 k-points) on 16 vCPUs (AMD EPYC).", "r²SCAN single point with band energies (12 atoms, 196 k-points, bands at 98 k-points): 14 s on 16 vCPUs (AMD EPYC).", "r²SCAN single point with density of states (12 atoms, 108 k-points, 864-point k-mesh for the density of states): 13 s on 16 vCPUs (AMD EPYC).", "r²SCAN+SOC single point with density of states (12 atoms, 108 k-points, 864-point k-mesh for the density of states): 29 s on 16 vCPUs (AMD EPYC).", "Together these used 58 vCPU-minutes."]}}